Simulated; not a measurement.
{"material": "amorphous Mo₇₂Al₂₈", "family": "amorphous metals", "design": {"base": "Mo", "second": "Al", "second_percent": 28, "third": null, "third_percent": 0, "fourth": null, "fourth_percent": 0}, "nominal_atomic_percent": {"Al": 28.0, "Mo": 72.0}, "method": "One cell of this glass, which learned potentials quenched from the melt and DFT then relaxed. One cell's values scatter about the glass's. So fast a quench leaves more disorder than a real glass has, and the composition may really crystallise or unmix. VASP then calculated the cells in r²SCAN at one k-point, without spin. A cell counts as relaxed if no force is over 0.15 eV/Å. For the moduli, our DFT code relaxed the atoms of this cell further, to a tolerance of 0.01 eV/Å, in r²SCAN at one k-point, at VASP's volume and with spin treated as in VASP. No atom moved by more than 0.02 Å. Our DFT code then relaxed the atoms again under each of six strains, at ±1%. A cell gives no moduli if an atom then moves by over 0.15 Å. One k-point is coarse for a metal, so a finer mesh could move the moduli either way. The moduli are Voigt's averages, an upper bound. Neighbours are counted within the mean of their solid-angle shells, and their means are over the atoms. The mean bond length is over all those pairs. The check against measurements used each kind of bond's median instead, and not this mean. The formation energy is from the elements' crystals and molecules, whose runs had their own cutoff and k-meshes, with no correction.", "check_against_measurements": {"summary": "Against measurements on amorphous metals, this method's mean error, and its root-mean-square error in a change, were: density 3% high and 9% (31 cases); Young's modulus 9% low and 17% (58 cases, and 2 with no value). Over amorphous materials of all sorts, they were 1% high and 2% for 50 bond lengths, and 1% high and 13% for 53 coordination numbers. No formation energy or thermal conductivity was compared. Magnetisations were compared almost only for alloys rich in Fe, Co and Ni. The spins start parallel, so a dilute alloy can keep a moment here and really be no ferromagnet, as Co₄₅Y₅₅ did, with 0.12 T. Moduli for which DFT relaxed the atoms under strain, as here, weren't compared with measurements. In those that were, a learned potential proposed how the atoms shift, which relaxes them less fully, and so gives stiffer values. So this record's method is probably further below measured moduli, on average, than that comparison shows.", "properties": {"density": {"bar": "missed, with an error in a change of 9%, against a bar of 5.5% and 80% for predicting no change", "least_change_taken_as_resolved": "10%"}, "Young's modulus": {"bar": "unchecked", "least_change_taken_as_resolved": "22%"}}}, "atoms_in_the_cell": {"Al": 28, "Mo": 72}, "density_g_per_cm3": 8.038, "youngs_modulus_gpa": 149.474, "mean_coordination": 12.54, "mean_bond_length_angstrom": 2.868, "formation_energy_ev_per_atom": 0.126, "bulk_modulus_gpa": 193.251, "shear_modulus_gpa": 54.509, "failures": [], "structure_from_the_learned_potential": {"cubic_cell_side_angstrom": 11.649, "positions_angstrom": {"Al": [[4.849, 9.843, 2.379], [9.475, 5.596, 11.398], [8.374, 9.621, 4.893], [0.706, 0.018, 8.463], [9.996, 9.031, 7.208], [7.404, 6.802, 4.731], [6.483, 9.949, 0.067], [8.9, 1.489, 1.385], [8.445, 2.028, 9.04], [6.979, 8.097, 2.309], [11.0, 2.053, 5.031], [11.294, 5.244, 3.549], [9.869, 7.302, 9.331], [4.771, 1.013, 2.657], [10.904, 4.541, 6.212], [0.397, 5.157, 10.091], [1.716, 11.141, 10.976], [4.527, 6.407, 4.552], [0.867, 2.213, 10.4], [8.604, 0.613, 5.282], [5.451, 7.355, 11.392], [9.613, 11.577, 7.962], [1.226, 8.923, 8.135], [2.279, 5.894, 2.818], [0.54, 8.656, 5.642], [8.598, 3.922, 1.793], [6.943, 4.116, 8.182], [3.389, 4.638, 5.996]], "Mo": [[6.156, 4.326, 5.551], [9.705, 4.501, 8.857], [0.033, 6.657, 7.61], [2.003, 8.403, 1.494], [2.555, 5.827, 8.424], [2.003, 1.565, 3.189], [8.862, 4.539, 4.406], [0.152, 0.973, 1.187], [10.963, 2.903, 2.483], [1.252, 7.915, 10.523], [10.077, 7.082, 5.141], [0.721, 10.471, 3.641], [2.779, 6.18, 11.529], [7.369, 11.134, 2.57], [10.747, 7.868, 0.411], [2.838, 8.535, 4.018], [11.182, 11.182, 5.867], [4.476, 0.613, 7.099], [1.295, 3.765, 7.772], [6.081, 11.465, 4.754], [1.867, 1.666, 6.258], [10.211, 3.106, 11.174], [3.515, 11.188, 4.482], [1.543, 3.64, 4.426], [11.585, 10.071, 0.979], [4.363, 3.318, 7.826], [3.286, 10.268, 9.047], [6.22, 2.518, 1.138], [8.562, 5.834, 6.943], [8.708, 3.05, 6.454], [1.288, 6.12, 5.445], [8.249, 8.042, 11.492], [10.407, 0.508, 10.481], [0.172, 7.769, 3.168], [3.741, 7.75, 9.235], [3.041, 1.223, 9.243], [3.18, 2.005, 0.552], [10.164, 0.035, 3.194], [6.424, 5.042, 3.028], [2.125, 10.681, 6.399], [5.47, 2.337, 9.877], [2.889, 3.829, 10.161], [6.634, 1.724, 6.864], [5.817, 11.356, 9.299], [0.244, 5.798, 1.005], [5.721, 8.864, 4.723], [3.753, 9.218, 11.543], [4.303, 2.174, 5.063], [9.596, 9.001, 2.741], [7.45, 0.691, 11.077], [1.521, 3.725, 1.208], [4.557, 0.076, 11.635], [7.516, 8.121, 7.039], [6.054, 8.701, 9.26], [6.987, 5.712, 0.751], [10.935, 2.252, 7.945], [8.36, 9.741, 9.484], [3.031, 7.732, 6.476], [5.429, 6.305, 7.171], [4.79, 9.562, 6.924], [7.55, 3.756, 10.858], [2.566, 11.104, 1.891], [6.985, 2.36, 3.786], [9.176, 6.452, 2.407], [9.138, 10.61, 0.535], [4.61, 4.497, 0.585], [7.459, 6.367, 9.556], [5.131, 5.284, 9.761], [7.187, 10.685, 7.102], [4.495, 7.067, 2.087], [4.057, 3.731, 3.066], [10.947, 9.679, 9.859]]}}, "structure_relaxed_by_dft": {"cubic_cell_side_angstrom": 11.655, "positions_angstrom": {"Al": [[4.844, 9.806, 2.381], [9.481, 5.645, 11.468], [8.352, 9.504, 4.936], [0.809, 0.061, 8.379], [10.001, 8.959, 7.247], [7.354, 6.782, 4.823], [6.503, 10.02, 0.142], [8.811, 1.493, 1.663], [8.317, 1.864, 8.998], [6.948, 8.077, 2.372], [10.982, 2.093, 4.99], [11.198, 5.19, 3.611], [9.86, 7.319, 9.422], [4.801, 0.957, 2.61], [10.887, 4.527, 6.274], [0.394, 5.146, 10.113], [1.736, 11.364, 10.86], [4.578, 6.376, 4.579], [0.882, 2.289, 10.277], [8.641, 0.581, 5.077], [5.348, 7.456, 11.449], [9.663, 11.542, 7.874], [1.346, 8.882, 8.143], [2.236, 5.801, 2.893], [0.493, 8.612, 5.688], [8.617, 3.972, 1.822], [6.933, 4.102, 8.195], [3.372, 4.671, 5.998]], "Mo": [[6.111, 4.259, 5.578], [9.662, 4.454, 8.967], [0.035, 6.634, 7.717], [1.994, 8.203, 1.588], [2.518, 5.814, 8.42], [1.987, 1.511, 3.131], [8.776, 4.53, 4.498], [0.18, 1.068, 1.053], [11.079, 2.945, 2.418], [1.148, 7.907, 10.545], [10.071, 7.044, 5.163], [0.801, 10.367, 3.639], [2.722, 6.179, 11.528], [7.504, 10.911, 2.607], [10.607, 8.014, 0.501], [2.819, 8.433, 4.045], [11.254, 11.207, 5.828], [4.412, 0.574, 7.041], [1.343, 3.635, 7.719], [6.086, 11.442, 4.736], [1.826, 1.593, 6.216], [10.214, 3.123, 11.157], [3.531, 11.135, 4.454], [1.548, 3.641, 4.408], [0.203, 10.063, 0.913], [4.369, 3.324, 7.804], [3.38, 10.321, 9.088], [6.238, 2.57, 1.135], [8.589, 5.854, 7.004], [8.746, 2.97, 6.486], [1.222, 6.067, 5.467], [8.133, 8.061, 11.525], [10.47, 0.534, 10.381], [0.114, 7.715, 3.219], [3.714, 7.798, 9.276], [3.158, 1.295, 9.232], [3.208, 1.974, 0.531], [10.463, 0.082, 3.098], [6.383, 5.072, 3.023], [2.137, 10.553, 6.338], [5.433, 2.463, 9.958], [2.902, 3.878, 10.156], [6.579, 1.733, 6.745], [5.974, 11.477, 9.245], [0.181, 5.851, 1.069], [5.683, 8.837, 4.774], [3.516, 9.33, 11.617], [4.246, 2.178, 4.979], [9.646, 9.088, 2.741], [7.514, 0.765, 11.204], [1.52, 3.752, 1.085], [4.629, 0.11, 11.5], [7.433, 8.121, 7.14], [6.085, 8.796, 9.304], [6.943, 5.718, 0.72], [10.89, 2.291, 7.92], [8.454, 9.771, 9.584], [3.03, 7.645, 6.468], [5.404, 6.361, 7.19], [4.771, 9.585, 6.951], [7.617, 3.739, 10.827], [2.589, 11.145, 1.791], [6.872, 2.441, 3.764], [9.15, 6.492, 2.465], [9.352, 10.772, 0.485], [4.598, 4.526, 0.586], [7.421, 6.372, 9.623], [5.099, 5.346, 9.756], [7.221, 10.732, 7.084], [4.431, 7.043, 2.143], [4.034, 3.679, 2.982], [11.067, 9.731, 9.747]]}}, "run_times": ["melt and quench on the learned potential PET-MAD-S 1.6, 6 runs (100 atoms): 3,412 to 6,664 s each on 4 vCPUs (AMD EPYC, Intel Xeon).", "tight r²SCAN relaxation in our DFT code, 6 runs (100 atoms): 28 to 80 s each on 16 vCPUs (AMD EPYC, Intel Xeon).", "r²SCAN relaxations in our DFT code at a strain of each sign, 26 runs (100 atoms): 50 to 135 s each on 16 vCPUs (AMD EPYC, Intel Xeon)."]}